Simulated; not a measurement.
{"formula": "Ba3SrMg2Te2O12", "space_group": "R3m", "property": "band gap", "method": {"name": "HSE06, without phonons or spin–orbit coupling, but for the values that name the coupling", "program": "dft"}, "notes": ["Whether the gap is direct is left open, since the calculated cell is nearly 2 copies of a smaller one, whose bands it folds together.", "The change that spin–orbit coupling makes to the gap is from HSE06 made self-consistent with it."], "values": {"band_gap_eV": 4.05, "gap_type": null, "least_direct_gap_eV": null, "band_gap_with_spin_orbit_eV": 4.05}, "structure": {"cell": {"a": 5.719, "c": 27.992}, "sites": [["Ba", "3a", 0, 0, 0], ["Ba", "3a", 0, 0, 0.2495], ["Ba", "3a", 0, 0, 0.4992], ["Sr", "3a", 0, 0, 0.7498], ["Mg", "3a", 0, 0, 0.1242], ["Mg", "3a", 0, 0, 0.6251], ["Te", "3a", 0, 0, 0.3753], ["Te", "3a", 0, 0, 0.8739], ["O", "9b", 0.1579, 0.8421, 0.8335], ["O", "9b", 0.1608, 0.8392, 0.336], ["O", "9b", 0.1739, 0.8261, 0.0815], ["O", "9b", 0.1741, 0.8259, 0.5807]], "relaxed_in": "r²SCAN", "starting_structure": "a calculated one from the Materials Project"}, "ground_state": {"method": "r²SCAN", "program": "dft", "energy_above_hull_meV_per_atom": 5, "band_gap_eV": 3.01, "band_gap_with_spin_orbit_eV": 3.02, "magnetic_order": "none"}, "notes_on_the_results": {"on_the_method": {"known_error": "In our tests on crystals other than halides to which it gave 4 to 6 eV, HSE06 missed 14 measured band gaps by 0.4 eV on average, nearly always too narrow, and 28 edges of absorption by as much, either way."}}, "run_times": {"this_property": ["HSE06 single point with band energies (20 atoms, 25 k-points, bands at 3 k-points): 31 s on 16 vCPUs (AMD EPYC).", "HSE06 single point (20 atoms, 16 k-points): 17 s on 16 vCPUs (AMD EPYC).", "HSE06+SOC single point (20 atoms, 16 k-points): 79 s on 16 vCPUs (AMD EPYC).", "Together these used 34 vCPU-minutes."]}}